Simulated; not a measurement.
{"formula": "CaRu2GaP", "space_group": "I4mm", "property": "optical response and colour of a metal", "method": {"name": "r²SCAN", "program": "dft", "known_error": "In our tests on 21 metals, its reflectance near 633 nm missed the measured one by 4 percentage points in the median, but by 19 to 28 in copper, TiN and AuAl₂, and in an earlier test by 38 in VN."}, "notes": ["The spectrum is that of independent particles, without local fields or spin–orbit coupling. The free electrons' damping isn't calculated, but taken as 0.1 eV. The transitions between bands are smeared by 0.1 eV, and their lifetimes, which would smooth peaks and dips, are left out.", "A reflectance is a flat surface's at normal incidence, and the colour is that of its mirror reflection in daylight. They and ε are means over polarisations. The film is free-standing and has that mean ε, and the sunlight is AM1.5G. The sphere is far smaller than the wavelength, and a value for a range is a mean over photon energy.", "The lowest plasmon is taken as the first energy at which ε₁ rises through zero with an ε₂ under 2, or under 5 if that zero is sharp. The strongest peak of energy loss can lie far higher. Over 8 eV ε₁ often grazes zero, so the plasmon can be many eV wide, and another zero could have counted. Its energy hasn't been tested against measurement."], "structure": {"cell": {"a": 4.195, "c": 9.677}, "sites": [["Ca", "2a", 0, 0, 0], ["Ru", "4b", 0, 0.5, 0.2452], ["Ga", "2a", 0, 0, 0.3794], ["P", "2a", 0, 0, 0.6489]], "relaxed_in": "r²SCAN", "starting_structure": "a guess, made by putting other elements into another crystal's structure, and relaxing or resizing it with learned potentials"}, "values": {"unscreened_plasma_energy_of_free_electrons_eV": 2.54, "least_unscreened_plasma_energy_over_polarisations_eV": 1.5, "polarisation_of_plasmon_and_onset": "across c", "lowest_plasmon_eV": 19.14, "interband_onset_eV": null, "reflectance_percent": {"450 nm": 43, "550 nm": 47, "633 nm": 44, "650 nm": 44}, "permittivity_at_633_nm": {"ε1": 4.5, "ε2": 15}, "interband_ε2": {"0.5 eV": 26, "0.75 eV": 32, "1 eV": 31, "1.25 eV": 28, "1.5 eV": 20, "2 eV": 15, "3 eV": 11, "5 eV": 6.4}, "colour_CIELAB": {"L*": 73, "a*": -4, "b*": 3, "C*": 5}, "sunlight_absorbed_by_an_opaque_piece_percent": 50, "daylight_through_a_10_nm_film_percent": 29, "width_of_hyperbolic_range_eV": 0.0, "absorption_of_a_small_sphere_in_water_um2_per_um3": {"400 to 700 nm": 16, "700 to 1350 nm": 5.8}, "mean_interband_ε2_from_800_to_2500_nm": 28}, "ground_state": {"method": "r²SCAN", "program": "dft", "energy_above_hull_meV_per_atom": 0, "magnetic_order": "none"}, "notes_on_the_results": {"notes": ["The free electrons' plasma energy is 2.54 eV (2.9 across c and 1.5 along c). The plasmon is given for light polarised across c, where the crystal conducts best. That polarisation's ε₁ first rises through zero at 0.39 eV, but with an ε₂ of 33 that is too damped to count as a plasmon. The lowest zero that is sharp, or has little loss, is the plasmon at 19.14 eV.", "Up to 8 eV, the mean ε₂ of the transitions between bands has a local peak of 31 at 0.8 eV. For light polarised across c, the ε₂ of the transitions between bands is already over 1 at 0.3 eV, the lowest energy that is looked at, so no onset is given. A clear window, in which it stays under 1 just above the plasmon, is looked for only where the plasmon lies under 5 eV.", "At 633 nm, depending on the polarisation, it reflects 47% across c and 38% along c, a contrast of 9 points.", "The absorption of a small sphere of it in water has no strong, clear peak between 0.5 and 5 eV, but rises to 55 μm² per μm³ by 5 eV. The sphere's plasmon needs ε₁ near −3.5 and a small ε₂.", "From 3.73 eV to 4.59 eV, ε₁ is negative for one polarisation and positive for another, and that is the widest of several such stretches. But to count as hyperbolic it has to be larger in size than ε₂ in both, and no such range is 0.05 eV wide. Within that stretch it comes nearest at 4.12 eV, where ε is −2.3 + 8.6i across c and 3.7 + 7.7i along c."]}, "run_times": {"this_property": ["r²SCAN single point with independent-particle optics (5 atoms, 864 k-points, 41 empty bands, k·p interpolation between the k-points): 4.8 min on 4 vCPUs (AMD EPYC)."]}}